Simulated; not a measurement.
{"formula": "Ta5GeSi2", "space_group": "I4/mcm", "property": "orbital make-up of the electronic states", "method": {"name": "r²SCAN, with Löwdin's projections of the states", "program": "our DFT code", "known_error": "In our tests on 61 crystals, our DFT code and VASP agreed within 0.05 eV on a centre and 1 point on a share nine times in ten, but another choice of orbitals often changes a share by 10 to 60% of itself, and typically moves a centre by 0.1 eV, or by 0.3 for an early metal's d and 0.7 for a metal's p."}, "notes": ["Our DFT code projects the states on free atoms' orbitals, made orthogonal by Löwdin's method, and our own script averages over energy, so counts and shares are approximate.", "A shell's centre is the mean energy of the middle 80% of its filled states, over all its element's atoms, and its marks are the means around their 10% and 90% points. Its count includes its share of the bonds, so a formally empty shell has one too.", "Energies are from the Fermi level, and states are counted down to −17 eV. A shell may have gaps between its marks, so its centre is a mean and needn't be a level. Weight in a distant band can pull a mark far out, and the centre too.", "Densities of states are of both spins, and are converged to about 5%, except beside narrow peaks and in dips. Those at the Fermi level are averaged over about 0.1 eV, so beside a steep edge they take in its tail.", "The rest of the states lies in shells that aren't named, such as most elements' outer s, or in no orbital, as between the atoms. Most metals' empty p shells aren't projected on, so their neighbours' counts and shares take in part of that weight.", "These states are calculated without spin–orbit coupling, which would split Ta 5d."], "structure": {"cell": {"a": 6.562, "c": 11.891}, "sites": [["Ta", "4c", 0, 0, 0], ["Ta", "16l", 0.1637, 0.6637, 0.1487], ["Ge", "4a", 0, 0, 0.25], ["Si", "8h", 0.3697, 0.8697, 0]], "relaxed_in": "r²SCAN", "starting_structure": "a calculated one, made by putting other elements into a structure from the Materials Project or the Crystallography Open Database and relaxing it with the learned potential PET-OMat"}, "values": {"filled_shells": {"Ta 5d": {"electrons_per_atom": 4.2, "centre_eV": -2.97, "lower_mark_eV": -6.7, "upper_mark_eV": -1.0}, "Ge 4s": {"electrons_per_atom": 1.3, "centre_eV": -10.22, "lower_mark_eV": -11.0, "upper_mark_eV": -6.9}, "Ge 4p": {"electrons_per_atom": 3.0, "centre_eV": -4.29, "lower_mark_eV": -6.6, "upper_mark_eV": -2.5}, "Si 3p": {"electrons_per_atom": 2.9, "centre_eV": -4.67, "lower_mark_eV": -8.0, "upper_mark_eV": -2.3}}, "states_at_the_fermi_level_per_eV_per_atom": 0.35, "mean_states_per_eV_per_atom_in_ranges_from_the_fermi_level": {"−1.5 to 0 eV": 0.35, "−0.3 to 0 eV": 0.32, "0 to 0.3 eV": 0.4, "0 to 1.5 eV": 0.55}, "shares_at_the_fermi_level_percent": {"Ta 5d": 86, "Si 3p": 5, "Ge 4p": 2, "the rest": 6}, "states_at_the_fermi_level_per_eV_per_atom_of_its_element": {"Ta 5d": 0.49, "Ge 4s": 0.007, "Ge 4p": 0.065, "Si 3p": 0.077}}, "ground_state": {"method": "r²SCAN", "program": "our DFT code", "energy_above_hull_meV_per_atom": 0, "magnetic_order": "none"}, "notes_on_the_results": {"notes": ["Within 1.5 eV of the Fermi level the density of states, per eV and atom and averaged over about 0.1 eV, is highest (0.77) at +1.35 eV. Within 1.5 eV of the Fermi level it is lowest (0.14) at −0.60 eV."]}, "run_times": {"this_property": ["Our DFT code, r²SCAN single point with density of states (16 atoms, 6×6×6 k-mesh, 12×12×12 k-mesh for the density of states): 27 s on 16 vCPUs (AMD EPYC)."]}}